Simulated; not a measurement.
{"material": "amorphous Sn₇₆Mg₂₄ oxide", "nominal_atomic_percent": {"Mg": 8.7, "O": 63.77, "Sn": 27.54}, "how_its_cells_were_made": "The learned potential PET-MAD-S 1.6 cooled 6 melts of about 101 atoms (starting temperature 3400 to 3900 K) at 75 to 230 K/ps, with its pressure corrected to DFT's, to 45% of their starting temperature, and then to 300 K in a few ps. VASP, in r²SCAN+rVV10 without spin, then relaxed each glass's atoms and volume at 0 K. Springs kept the hot anions from pairing. So fast a quench leaves more disorder than a real glass has, and the composition may really crystallise or unmix.", "cell": "Number 6 of 6. One cell's values scatter about the glass's.", "atoms_in_the_cell": {"Mg": 9, "O": 65, "Sn": 28}, "structure": {"method": "A learned potential's quench, last relaxed in r²SCAN+rVV10 by our DFT code.", "cubic_cell_side_angstrom": 10.773, "positions_angstrom": {"Mg": [[8.35, 5.42, 9.53], [0.93, 1.95, 1.86], [3.91, 8.71, 8.92], [3.11, 3.33, 0.35], [6.41, 4.33, 5.36], [6.49, 10.04, 1.37], [3.55, 0.28, 1.51], [5.15, 6.14, 10.76], [0.02, 1.85, 5.83]], "O": [[2.81, 10.0, 7.83], [3.92, 4.72, 9.87], [4.27, 2.12, 8.97], [6.43, 5.25, 9.39], [6.71, 9.91, 10.27], [0.58, 10.72, 5.45], [8.33, 7.48, 9.7], [10.08, 3.21, 7.08], [4.63, 0.84, 3.3], [10.61, 10.75, 2.29], [6.48, 3.06, 6.97], [1.3, 6.6, 1.99], [4.46, 4.95, 6.95], [3.97, 10.32, 10.09], [3.0, 10.2, 4.83], [1.32, 8.23, 4.53], [7.02, 6.15, 6.29], [6.79, 2.41, 9.9], [0.72, 4.71, 5.33], [7.09, 10.74, 4.52], [5.3, 9.08, 2.65], [1.72, 4.55, 7.82], [10.19, 5.18, 3.08], [2.75, 5.8, 4.49], [10.09, 3.08, 1.6], [8.35, 9.43, 1.66], [2.0, 3.96, 2.05], [6.55, 7.2, 0.94], [6.83, 2.65, 4.24], [9.66, 1.85, 4.06], [9.96, 6.78, 5.37], [5.46, 5.52, 4.03], [3.02, 7.2, 7.62], [4.09, 8.25, 5.62], [9.43, 9.64, 9.04], [9.29, 9.22, 4.49], [9.76, 1.18, 10.55], [6.28, 8.15, 4.83], [2.4, 9.43, 1.99], [1.25, 4.3, 10.32], [6.6, 0.09, 7.9], [2.3, 1.52, 0.41], [7.91, 6.94, 3.12], [9.25, 3.67, 9.67], [4.24, 6.29, 1.83], [10.4, 8.24, 0.83], [4.6, 3.43, 1.75], [8.39, 8.5, 6.94], [4.95, 0.67, 5.88], [0.91, 6.97, 9.78], [1.15, 9.79, 10.3], [7.73, 1.1, 1.92], [8.92, 0.84, 6.49], [0.39, 8.58, 7.2], [5.63, 8.04, 8.2], [2.0, 1.2, 3.27], [3.93, 3.42, 4.6], [0.96, 1.52, 8.46], [2.03, 2.36, 6.02], [9.73, 5.86, 8.09], [7.49, 3.65, 1.8], [9.35, 5.7, 0.54], [3.36, 7.4, 10.34], [5.37, 0.91, 0.95], [8.41, 4.44, 5.03]], "Sn": [[10.16, 7.72, 8.75], [3.74, 4.76, 3.01], [9.98, 10.12, 0.28], [8.13, 7.5, 5.07], [5.17, 6.89, 6.59], [5.81, 7.11, 2.86], [7.35, 9.04, 8.64], [1.74, 8.1, 0.65], [2.28, 8.82, 6.33], [8.85, 3.55, 3.33], [5.63, 0.75, 9.67], [2.48, 5.89, 9.1], [8.44, 2.53, 0.32], [5.15, 9.86, 4.52], [0.24, 3.3, 8.83], [8.79, 0.08, 3.34], [2.3, 0.47, 9.4], [1.32, 10.08, 3.58], [6.92, 1.26, 6.17], [9.78, 4.99, 6.32], [8.53, 7.39, 1.2], [5.48, 3.73, 8.62], [5.99, 2.19, 2.45], [0.8, 6.34, 4.04], [0.29, 4.91, 1.26], [9.8, 9.86, 6.38], [2.63, 4.31, 6.0], [3.35, 1.49, 4.79]]}}, "density": {"method": "The volume that VASP's r²SCAN+rVV10 gave after the learned potential's quench.", "known_error": "It was 4% from the measured density (root mean square) in 45 oxide glasses and dense films.", "g_per_cm3": 6.09}, "thermal_conductivity": {"method": "Calculated by the harmonic theory of Allen and Feldman, in r²SCAN+rVV10 without spin, by our plane-wave PAW DFT code. That relaxed the cell's atoms again at its volume, to 0.003 eV/Å, and found its force constants by perturbation theory, at 500 eV and Γ. They were interpolated to 4×4×4 wavevectors, with the long-ranged forces of the Born charges. A mode's diffusivity sums its couplings to the others by the heat flux, and we gave that sum's delta function a Gaussian's standard deviation of 1.1 meV, which is four spacings of the lower half of the modes. The modes have Bose–Einstein statistics, and the structure is frozen at every temperature. Anharmonicity, the long free paths of sound waves, any electrons' heat and a film's interfaces are left out.", "known_error": "It usually reads low, and it failed its check on films. For about 55 bulk oxide glasses at room temperature, it gave a median 0.8 of the measured value, and 0.65 to 1.1 for eight in ten. About a quarter of those were measured as diffusivities, which we multiplied by our own heat capacities. For 19 oxide and nitride films the median was 0.8 too, but that range was 0.5 to 1.6, and it predicted the changes between one laboratory's films no better than assuming none. In–Zn and In–Ga–Zn oxides read 0.45 to 0.75, and no oxide of Hf or Zr could be checked. Other temperatures are nearly unchecked, and the cold values can be much lower still, as Si₃N₄'s was at 100 K.", "cautions": ["Some of these results are doubtful; see the notes after them."], "at_300_k_w_per_m_k": 0.895, "along_x_y_and_z_at_300_k_w_per_m_k": [0.919, 0.908, 0.859], "by_temperature_w_per_m_k": {"100 K": 0.452, "150 K": 0.623, "200 K": 0.746, "250 K": 0.834, "300 K": 0.895, "400 K": 0.972, "500 K": 1.01, "600 K": 1.04}, "notes_on_the_results": {"cautions": ["In this cell, some interpolated modes away from Γ are imaginary, and are left out."]}}, "dielectric_response": {"method": "Perturbation theory in r²SCAN+rVV10 by our DFT code, on a shifted 2×2×2 mesh, with the ions' part from the harmonic modes at Γ. One soft mode can dominate that part in a cell.", "known_error": "These weren't themselves checked against measurements. In 356 oxide cells both constants were a median 2% above those of a method in VASP, whose static constant erred by about 25% against measured oxides. That one was 1.6 to 1.8 times too high for five of nine films with much La or Zr, and only 0.4 to 0.6 of the four highest measured constants, those of Nb₂O₅, SrTa₂O₆, LaLuO₃ and a bismuth borate.", "electronic_dielectric_constant": 4.05, "static_dielectric_constant": 20.9, "mean_born_charges_e": {"Mg": 2.15, "O": -2.05, "Sn": 4.06}}, "notes_on_the_results": {"remarks": ["1 of the 6 melts showed Bragg peaks at first, and ended amorphous only when cooled again, faster."]}, "run_times": ["r²SCAN+rVV10 relaxation, perturbation theory with a field and Allen–Feldman sums in our DFT code (102 atoms): 668 s on 16 vCPUs (AMD EPYC)."]}